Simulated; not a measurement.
{"formula": "CuBe2Cl6", "space_group": "C2/c", "property": "orbital make-up of the electronic states", "method": {"name": "r²SCAN+U+rVV10 (U = 3 eV on Cu), with Löwdin's projections of the states", "program": "our DFT code", "known_error": "In our tests on eleven compounds of Cr to Ni, VASP's U, which acts on other orbitals than our DFT code's, gave the d states 1 to 9 points more of the valence edge, in one made the lowest empty state another band's, and moved the d states' centre up by up to 0.4 eV and the anion's p down by up to 0.6 in the five where those were compared, while another choice of orbitals often changes a share by 10 to 60% of itself."}, "notes": ["Our DFT code projects the states on free atoms' orbitals, made orthogonal by Löwdin's method, and our own script averages over energy, so counts and shares are approximate.", "A shell's centre is the mean energy of the middle 80% of its filled states, over all its element's atoms, and its marks are the means around their 10% and 90% points. Its count includes its share of the bonds, so a formally empty shell has one too.", "Energies are from the valence-band top, and states are counted down to −12 eV, or −17 for Cl 3p. A shell may have gaps between its marks, so its centre is a mean and needn't be a level. Weight in a distant band can pull a mark far out, and the centre too.", "The U lowers the filled states of the shell that it acts on and raises the empty ones, so these figures depend on its size.", "The shares of the highest filled and the lowest empty state are means over any states that are degenerate with them. Those within 0.3 eV can differ, since a flatter band nearby can outweigh that state.", "The rest of the states lies in shells that aren't named, such as most elements' outer s, or in no orbital, as between the atoms. Most metals' empty p shells aren't projected on, so their neighbours' counts and shares take in part of that weight.", "The remaining notes are on the crystal's structure and ground state.", "In our tests on five chlorides and bromides, the gap in r²SCAN with a U was up to 1.5 eV too narrow.", "r²SCAN+U+rVV10 can choose the wrong magnetic order, or give one to a crystal that really has none."], "caution": "The crystal's structure or ground state is in some doubt; see the notes after the results.", "values": {"filled_shells": {"Cu 3d": {"electrons_per_atom": 9.4, "centre_eV": -3.29, "lower_mark_eV": -5.0, "upper_mark_eV": -1.6}, "Cl 3p": {"electrons_per_atom": 5.4, "centre_eV": -2.15, "lower_mark_eV": -4.3, "upper_mark_eV": -0.6}}, "shares_within_0.3_eV_of_the_valence_band_top_percent": {"Cl 3p": 85, "Cu 3d": 13, "the rest": 2}, "shares_within_0.3_eV_of_the_conduction_band_bottom_percent": {"Cu 3d": 51, "Cl 3p": 46, "the rest": 3}, "shares_of_the_highest_filled_state_percent": {"Cl 3p": 87, "Cu 3d": 12, "the rest": 1}, "shares_of_the_lowest_empty_state_percent": {"Cu 3d": 52, "Cl 3p": 45, "the rest": 3}}, "structure": {"cell": {"a": 11.765, "b": 10.476, "c": 6.641, "beta": 106.4}, "sites": [["Cu", "4e", 0, 0.0493, 0.25], ["Be", "8f", 0.249, 0.023, 0.2519], ["Cl", "8f", 0.1182, 0.1091, 0.6849], ["Cl", "8f", 0.1485, 0.1838, 0.2171], ["Cl", "8f", 0.1469, 0.4941, 0.9457]], "relaxed_in": "r²SCAN+U+rVV10 (U = 3 eV on Cu)", "starting_structure": "a calculated one from the Alexandria database"}, "ground_state": {"method": "r²SCAN+U+rVV10", "program": "our DFT code", "energy_above_hull_meV_per_atom": 47, "magnetic_order": "antiferromagnetic"}, "notes_on_the_results": {"notes": ["The remaining notes are on the crystal's structure and ground state.", "The electrons with a U may settle in several states, and this is the lowest that a search found in this cell."]}, "run_times": {"this_property": ["Our DFT code, r²SCAN+U+rVV10 single point with density of states (36 atoms, 36 k-points, 270-point k-mesh for the density of states, spin-polarised): 1.7 min on 16 vCPUs (AMD EPYC)."]}}